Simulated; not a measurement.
{"formula": "Ti2Ge", "space_group": "Pnma", "property": "plasma frequency and Fermi velocity", "method": {"name": "r²SCAN", "program": "The DFT code and BoltzTraP2 26.3.1", "known_error": "In our tests on 28 metals, its plasma frequencies missed the measured ones by 13% in the median and were mostly too high, most of all in the magnets Fe and FeSn, at 1.7 and 2.6 times the measured."}, "notes": ["BoltzTraP2 interpolated the bands from 472 irreducible k-points. The sums over the Fermi surface are at 300 K, without spin–orbit coupling. The plasma frequency is Drude's, unscreened. All electrons are taken to have one mean free path λ, which isn't calculated. Correlations that make electrons heavier are left out.", "These are the figures of the magnetic order that is given, and can change much with that order."], "caution": "The crystal's structure or ground state is in some doubt; see the notes after the results.", "values": {"plasma_frequency_eV": 1.42, "rms_fermi_velocity_1e5_m_per_s": 1.41, "resistivity_times_mean_free_path_1e-16_ohm_m2": 37.7, "lowest_plasma_frequency_eV": 1.05, "highest_plasma_frequency_eV": 1.75, "resistivity_times_mean_free_path_along_best_axis_1e-16_ohm_m2": 26.9, "resistivity_times_mean_free_path_along_worst_axis_1e-16_ohm_m2": 60.3}, "structure": {"cell": {"a": 5.416, "b": 4.279, "c": 8.23}, "sites": [["Ti", "4c", 0.1069, 0.25, 0.1929], ["Ti", "4c", 0.1547, 0.25, 0.5379], ["Ge", "4c", 0.184, 0.25, 0.864]], "relaxed_in": "r²SCAN", "starting_structure": "a calculated one from the Open Quantum Materials Database"}, "ground_state": {"method": "r²SCAN", "program": "dft", "energy_above_hull_meV_per_atom": 68, "magnetic_order": "antiferromagnetic", "kind_of_order_is_decided_in_this_method": false}, "notes_on_the_results": {"notes": ["The plasma frequency is 1.75 eV along c, 1.39 along b and 1.05 along a, with a root mean square of 1.42. On their own k-mesh, these sums have 0.62 states per eV and atom at the Fermi level.", "The resistivity times λ is 26.9 × 10⁻¹⁶ Ω m² along c, 38.6 along b and 60.3 along a, with a harmonic mean of 37.7.", "The remaining notes are on the crystal's structure and ground state.", "The crystal lies 68 meV per atom above another structure of this formula, one from Alexandria in space group P-62m.", "The magnetic order is undecided, since the lowest states are too close to rank with confidence. DFT often gives a metal weak moments that the real one lacks, so this one's may not be real."]}, "run_times": {"this_property": ["r²SCAN single point with band energies, 5 runs (12 atoms, 480 k-points, spin-polarised): from 40 s (bands at 80 k-points) to 87 s (bands at 320 k-points) on 16 vCPUs (AMD EPYC), summing to 5.6 min.", "BoltzTraP2, band interpolation and Boltzmann transport, 3 runs (12 atoms, 14 bands): from 5 s (80 irreducible k-points) to 7 s (472 irreducible k-points) on 4 vCPUs (AMD EPYC), summing to 18 s.", "Together these used 91 vCPU-minutes."]}}